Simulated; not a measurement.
{"fragment": "Ru(tmm)(CO)3", "formula": "RuC7H6O3", "covered_by": "O*, 8 in the cell, or 5.0 a nm²", "abbreviations": {"tmm": "trimethylenemethane, C4H6"}, "face": "Ru(0001)", "about": "Part of a network of reactions for the thermal atomic layer deposition of Ru on itself. The slab was cut from the crystal at rev-vdW-DF2's lattice (a = 2.711, c = 4.276 Å), and is 6.4 Å thick, with its lowest 50% of atoms held. In rev-vdW-DF2's tests of this slab with Cl, CO and an adatom, a finer k-mesh than the energies' moved an energy of adsorption by up to 0.01 eV (0.5%), a wider cell (where the site was the same) by 0.01 eV (0.6%), and more held layers by 0.07 eV (3.3%), where the percentages are of those energies' mean size.", "method": "Plane-wave PAW DFT in our DFT code. rev-vdW-DF2 made the structures and vibrations, from starts that learned potentials proposed, and r²SCAN+rVV10, optB88-vdW and RPBE are single points on those structures. optB88-vdW is close kin to rev-vdW-DF2, so their agreement shows little. RPBE has no dispersion, so it binds large fragments too weakly, to the slab and to each other. A star marks what is adsorbed. Energies are electronic, with no zero-point energy unless they say so. PET-MAD ran with D3 dispersion. The slab is Ru100, with its lowest 50 atoms held, in a cell of 1.59 nm² by 27.5 Å, with a dipole correction. Its k-mesh is 2×2 shifted for structures and 3×3 shifted for energies, which are extrapolated from a Gaussian smearing of 0.2 eV. Each energy had a search for lower electronic states. rev-vdW-DF2's also tested for a magnet, and the other methods have spin only where it found one. In a bond or a structure the slab's atoms are marked (s) and the layer's (l), and z is from the slab's highest atom under the layer alone. Atoms count as bonded within 1.22 times the sum of their covalent radii plus 0.1 Å, and hollows of different stacking aren't told apart. Wavenumbers are with the slab held still, so by the reduced mass the stretch of a bond to one of its atoms is too low, by up to about half where that atom is much the lighter. The layer is held still too, so the stretch of a heavy atom's bond to one of its light atoms can be several times too low. The layer's copies are spectators, and whatever the equation names is added to them. Every structure has that same count, which stay whole on the slab but are arranged anew, and its energy is taken against the layer alone, as its own search arranged it, which needn't be the lowest way. What is added can squeeze the spectators into the rest of a small cell, which can cost more than on a wide face at this coverage. Only a metal atom that is added, bare or in a complex, may bond to spectators, and not if one of its ligands is their like. Any other bond to one counts as another species, and so as another step. Whether such a layer would form, or last at a process's temperature, isn't tested here.", "the_layer_alone_in_rev-vdW-DF2": {"copies_by_their_bonds": {"O to 3 Ru": 8}}, "known_errors": ["Against 9 binding energies of H, O and small molecules on Ru, Rh and Ir, derived from measurements, the mean absolute error was 0.33 eV (29% of the mean size) in rev-vdW-DF2, 0.49 (43%) in r²SCAN+rVV10, 0.33 (29%) in optB88-vdW and 0.29 (25%) in RPBE. In rev-vdW-DF2, all of them were too strong. RPBE's error is mostly that of NH₃ and two alkanes, which it binds too weakly or not at all. In rev-vdW-DF2, 7 differences between them of over 0.2 eV (0.61 on average) were 25% off, and 100% had the right sign. So rev-vdW-DF2 missed our pass mark (0.2 eV and 25%, with differences under 50% off and 85% right in sign). Trends between faces are barely tested. No measured case had a halogen, a precursor or a large ligand, or was on Mo or a compound.", "In all 26 whole reactions that were checked against tabulated enthalpies (of metal halides, carbonyls and RuO₄), all four methods put the way from the gaseous precursor to the film too far uphill, by a mean 1.6 to 1.9 eV a molecule (47% to 57% of the mean size). Their spread doesn't show this error, and how it's shared among the steps is unknown.", "That check is of clean faces. Among spectators only two values were checked, water's binding among O on Ru and CO's barrier to burning among O on Rh (with 0.44 of a layer, against the measured 0.5), and the mean absolute error was 0.18 eV (20% of the mean size) in rev-vdW-DF2, 0.33 (37%) in r²SCAN+rVV10, 0.18 (21%) in optB88-vdW and 0.27 (30%) in RPBE. These are too few for a pass.", "A lower arrangement may exist. A fragment that is no step's reactant has seldom had such a start.", "Of 161 random states and tops on covered faces, a search twice as long from another seed found one lower by over 0.1 eV for 29 (18%), by 1.12 eV at most, and only a higher one for 25. It found one for 1 of the 2 that had none.", "In 14 random cases with no spin in the narrower cells, VASP's r²SCAN+rVV10 gave the saddles' heights over their two ends within 0.008 eV of this program's on average (1.0% of their mean size), and 0.04 eV at worst."], "search": "The learned potential PET-MAD relaxed 56 starts, and then 32 changes to the lowest. The starts brought the free molecule down onto the layer or into a hole in it, or took its poses from the clean face, so a lower form may lie behind a barrier. Another learned potential relaxed the lowest again. DFT relaxed 5 of the proposed structures.", "reaction": "Ru(tmm)(CO)3(g) → Ru(tmm)(CO)3*", "its_energy_eV": {"covered": {"rev-vdW-DF2": -2.58, "r²SCAN+rVV10": -3.09, "optB88-vdW": -2.38, "RPBE": -0.05, "range": "3.04 eV, 150% of their mean size (0.71 eV without RPBE)", "signs": "agree"}, "clean": {"rev-vdW-DF2": -3.4, "r²SCAN+rVV10": -4.0, "optB88-vdW": -3.22, "RPBE": -1.07}}, "rise_from_the_clean_face_eV": {"rev-vdW-DF2": 0.82, "r²SCAN+rVV10": 0.91, "optB88-vdW": 0.84, "RPBE": 1.02, "range": "0.20 eV, 22% of their mean size (0.09 eV without RPBE)", "signs": "agree"}, "entrance": "PET-MAD pressed the molecule through the layer onto the slab and lifted it off in several ways, and DFT relaxed only the highest point of the lowest one or two, with the height of its centre held and springs that keep its bonds from stretching far, which can raise it. A point whose layer then moved by over 0.8 Å is passed over, so the easiest way in may be lower. It lay 3.7 Å from the slab, and at -0.32 eV against the free molecule in rev-vdW-DF2. So no clear barrier over the gas was seen, but the potential may hide one further in.", "in_rev-vdW-DF2": {"bonded": "Ru to 3 Ru; C to 3 Ru; C to 1 Ru (×2)", "bonded_on_the_clean_face": "Ru to 3 Ru; C to 3 Ru; H to 1 Ru; C to 1 Ru (×2)", "bonds_to_the_slab_Å": {"Ru1–Ru(s)": [2.71, 2.71, 2.91], "C9–Ru(s)": [2.17, 2.46, 2.46], "C14–Ru(s)": [1.99], "C16–Ru(s)": [1.99]}, "own_bonds_Å": {"Ru1–C2": 2.24, "Ru1–C5": 2.24, "C2–C5": 1.44, "Ru1–C6": 2.24, "C5–C6": 1.44, "C5–C9": 1.49, "Ru1–C12": 1.91, "C12–O13": 1.15, "Ru1–C14": 2.09, "C14–O15": 1.21, "Ru1–C16": 2.09, "C16–O17": 1.21}, "bader_charge_e": -0.7, "bader_charges_e": {"Ru1": 0.64, "C2": -0.13, "C5": -0.05, "C6": -0.13, "C9": -0.26, "C12": 1.0, "O13": -1.09, "C14": 0.63, "O15": -1.09, "C16": 0.63, "O17": -1.09}, "work_function_eV": {"the_layer_alone": 5.69, "with_it": 5.24}, "wavenumbers_cm-1": "52 57 75 88 94 113 116 147 176 207 221 228 300 347 354 358 360 383 386 417 427 450 454 481 534 552 599 669 759 779 818 915 944 953 997 1113 1154 1231 1301 1328 1435 1453 1596 1602 2029 2545 2582 3025 3026 3112 3114", "to_the_nearest_spectators_Å": ["H4–O(l) 2.56", "H8–O(l) 2.59", "C16–O(l) 3.49"], "structure_Å": "Ru1 0.00 0.00 2.20; C2 1.20 1.57 3.25; H3 1.23 1.31 4.31; H4 2.16 1.85 2.82; C5 0.00 2.18 2.75; C6 -1.20 1.57 3.25; H7 -1.24 1.31 4.31; H8 -2.16 1.85 2.81; C9 0.00 3.25 1.72; H10 0.91 3.91 1.91; H11 -0.90 3.92 1.91; C12 0.00 -1.01 3.83; O13 0.01 -1.64 4.79; C14 -1.61 -1.24 1.74; O15 -2.33 -2.09 2.21; C16 1.61 -1.25 1.74; O17 2.33 -2.10 2.21; Ru(s) -1.40 -0.44 -0.07; Ru(s) 1.41 -0.44 -0.07; Ru(s) 0.01 1.91 0.02; Ru(s) -1.31 4.21 -0.12; Ru(s) 1.34 4.20 -0.12; O(l) 3.97 2.65 1.19; O(l) -3.97 2.74 1.18; O(l) 0.09 -4.34 1.14"}, "doubts": ["Some of these results are doubtful; see the notes after them."], "notes_on_the_results": {"doubts": ["In rev-vdW-DF2 1 of 5 starts of Ru(tmm)(CO)3* on the clean face didn't stay as they were. The lowest of those became Ru(tmm)(CO)2* + CO*, 0.20 eV below the given state, which may be short-lived."]}, "run_times": ["a search for a fragment's layers with the learned potential PET-MAD (137 atoms): 3,325 s on 16 vCPUs (AMD EPYC).", "anneals by molecular dynamics, and relaxations with a learned potential, and not DFT (108 atoms): 91 s on one shared H100.", "relaxations with a learned potential, and not DFT, 2 runs (108 to 125 atoms): 1 to 2 s each on one shared H100.", "rev-vdW-DF2 relaxation of a slab in our DFT code, 9 runs (108 to 125 atoms): 76 to 1,300 s each on 16 vCPUs (AMD EPYC, Intel Xeon).", "rev-vdW-DF2 single point on a slab in our DFT code, with a search for lower electronic states, 5 runs (108 to 125 atoms): 48 to 1,020 s each on 16 vCPUs (AMD EPYC).", "a search for a fragment's poses with the learned potential PET-MAD (117 atoms): 906 s on 16 vCPUs (AMD EPYC).", "a search for a fragment's poses among spectators with the learned potential PET-MAD, 2 runs (125 atoms): 1,149 to 1,151 s each on 16 vCPUs (AMD EPYC).", "r²SCAN+rVV10 single point on a slab in our DFT code, with a search for lower electronic states, 3 runs (108 to 125 atoms): 284 to 448 s each on 16 vCPUs (AMD EPYC).", "optB88-vdW single point on a slab in our DFT code, with a search for lower electronic states, 3 runs (108 to 125 atoms): 93 to 137 s each on 16 vCPUs (AMD EPYC).", "RPBE single point on a slab in our DFT code, with a search for lower electronic states, 3 runs (108 to 125 atoms): 75 to 122 s each on 16 vCPUs (AMD EPYC).", "rev-vdW-DF2 force constants of an adsorbate by finite differences in our DFT code, 3 runs (125 atoms): 1,537 to 2,054 s each on 16 vCPUs (AMD EPYC, Intel Xeon).", "rev-vdW-DF2 relaxation with a molecule's height held in our DFT code, with the learned potential PET-MAD choosing the steps, 2 runs (125 atoms): 308 to 389 s each on 16 vCPUs (AMD EPYC)."]}